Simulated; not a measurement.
{"material": "amorphous Si₈₁H₁₉ at 2.246 g/cm³", "nominal_atomic_percent": {"H": 19.0, "Si": 81.0}, "how_its_cells_were_made": "Learned potentials (NEPs) cooled 6 melts of about 116 atoms (starting temperature 1900 to 2200 K) at 4.2 to 19 K/ps, at the stated density. Of several coolings of each, the amorphous one of lowest energy was annealed by the learned potential PET-MAD. The amorphous ones were 4 from NEP89 and 2 from the NEP fitted to PBEsol. VASP, in r²SCAN+rVV10 without spin, then relaxed each glass's atoms at 0 K. Springs hindered gas molecules from forming while it was hot. The density is an input. So fast a quench leaves far more dangling bonds than a real film has, and the composition may really crystallise or unmix.", "cell": "Number 2 of 6. One cell's values scatter about the glass's.", "atoms_in_the_cell": {"H": 22, "Si": 93}, "structure": {"method": "A learned potential's quench, last relaxed in r²SCAN+rVV10 by our DFT code.", "cubic_cell_side_angstrom": 12.488, "positions_angstrom": {"H": [[4.16, 10.04, 0.88], [4.39, 11.2, 3.5], [3.32, 12.28, 12.19], [5.88, 1.73, 3.57], [4.7, 5.14, 5.62], [5.09, 2.12, 11.26], [6.51, 11.85, 0.5], [7.88, 10.35, 11.72], [6.92, 1.65, 1.75], [4.16, 0.16, 1.63], [5.22, 3.55, 2.13], [3.36, 2.95, 12.1], [5.28, 7.75, 11.52], [7.01, 8.99, 1.46], [5.24, 5.87, 9.99], [4.3, 7.58, 3.16], [5.32, 5.28, 3.46], [5.26, 4.4, 11.83], [7.28, 10.51, 2.66], [5.49, 9.85, 11.17], [5.29, 6.42, 1.31], [4.05, 5.57, 11.25]], "Si": [[10.15, 10.97, 9.13], [6.65, 12.43, 9.94], [0.39, 11.12, 0.83], [2.41, 7.14, 5.27], [11.09, 5.01, 4.51], [6.52, 1.66, 4.92], [12.05, 8.0, 0.29], [9.54, 6.42, 9.98], [2.69, 1.16, 9.56], [7.85, 9.08, 5.56], [3.29, 8.85, 0.61], [3.01, 11.76, 10.82], [8.09, 4.37, 0.71], [9.39, 0.42, 0.31], [10.78, 6.41, 6.36], [1.92, 4.48, 9.81], [7.28, 9.74, 7.74], [4.72, 6.2, 8.63], [1.34, 10.27, 4.44], [0.05, 6.52, 7.75], [10.07, 8.53, 5.86], [1.2, 0.53, 5.77], [3.74, 3.41, 2.12], [9.65, 1.78, 3.27], [2.7, 8.19, 10.94], [7.42, 4.49, 7.63], [8.39, 0.31, 4.57], [6.66, 5.58, 4.04], [8.16, 11.82, 8.3], [8.14, 10.66, 3.86], [11.06, 8.36, 3.76], [11.77, 12.4, 9.96], [7.75, 8.06, 9.42], [7.47, 3.58, 9.8], [3.44, 4.39, 8.04], [4.05, 11.38, 6.71], [0.49, 8.69, 10.79], [7.87, 7.96, 0.81], [0.31, 2.46, 6.69], [0.43, 4.25, 1.48], [0.99, 0.75, 1.54], [10.93, 1.46, 11.46], [8.07, 6.09, 2.27], [6.69, 7.29, 11.38], [6.35, 7.37, 5.47], [6.68, 6.66, 7.65], [0.79, 10.98, 11.01], [3.68, 10.48, 4.58], [9.6, 3.33, 4.96], [0.9, 8.11, 3.71], [1.9, 11.69, 7.55], [5.8, 2.03, 9.96], [2.64, 5.94, 11.43], [5.0, 10.82, 10.15], [12.13, 11.91, 4.39], [10.3, 6.37, 2.81], [0.68, 0.98, 8.48], [7.57, 11.8, 11.93], [3.94, 6.93, 1.7], [9.93, 8.99, 0.14], [4.28, 2.23, 8.22], [3.21, 5.01, 5.81], [9.53, 5.31, 7.93], [9.57, 12.47, 6.54], [3.21, 1.11, 2.27], [11.44, 5.86, 0.82], [0.38, 2.38, 0.0], [10.56, 11.06, 1.11], [0.32, 3.56, 3.74], [0.32, 4.27, 8.25], [4.99, 9.82, 8.09], [4.74, 1.04, 6.26], [9.74, 9.03, 10.27], [2.54, 5.14, 1.12], [6.61, 4.93, 11.52], [1.69, 8.02, 7.27], [3.06, 1.29, 4.62], [4.34, 8.26, 4.73], [0.68, 10.01, 6.67], [10.88, 10.45, 6.96], [9.69, 3.14, 10.53], [1.18, 9.02, 1.59], [2.61, 3.51, 4.21], [10.49, 2.1, 6.73], [7.38, 3.78, 5.39], [11.51, 7.57, 9.51], [3.49, 8.14, 8.74], [10.69, 3.47, 8.55], [9.85, 5.05, 11.84], [2.24, 2.68, 11.16], [11.97, 1.41, 3.2], [10.43, 10.54, 3.34], [8.3, 2.15, 1.45]]}}, "density": {"method": "It's an input.", "g_per_cm3": 2.25}, "pressure": {"method": "The static pressure at that density, in r²SCAN+rVV10 by our DFT code.", "known_error": "It was within 1.5 GPa of VASP's in 19 films. It depends on the quench, and isn't a prediction of a deposited film's stress.", "gpa": 5.0}, "thermal_conductivity": {"method": "Calculated by the harmonic theory of Allen and Feldman, in r²SCAN+rVV10 without spin, by our plane-wave PAW DFT code. That relaxed the cell's atoms again at its volume, to 0.003 eV/Å, and found its force constants by perturbation theory, at 500 eV and the k-point (¼, ¼, ¼). They were interpolated to 4×4×4 wavevectors. The long-ranged forces of the Born charges are left out in this cell, where the filled and empty levels at that k-point, which may be a defect's, lie within 0.5 eV, and the levels there are smeared by 0.05 eV. A mode's diffusivity sums its couplings to the others by the heat flux, and we gave that sum's delta function a Gaussian's standard deviation of 1.2 meV, which is four spacings of the lower half of the modes. The modes have Bose–Einstein statistics, and the structure is frozen at every temperature. Anharmonicity, the long free paths of sound waves, any electrons' heat and a film's interfaces are left out.", "known_error": "It failed its check, and can read far too low. For 17 films of silicon nitride, silicon and carbon at room temperature, it gave a median 0.7 of the measured value, and 0.4 to 1.0 for eight in ten. It told them apart no better than one constant does. Hydrogenated silicon came out at a third of the measured value, and a bulk diamond-like carbon at under a tenth. Three carbon films read 0.8 to 1.5 at room temperature, and 0.4 to 0.9 at 100 K.", "cautions": ["Some of these results are doubtful; see the notes after them."], "at_300_k_w_per_m_k": 0.609, "along_x_y_and_z_at_300_k_w_per_m_k": [0.534, 0.733, 0.56], "by_temperature_w_per_m_k": {"100 K": 0.363, "150 K": 0.473, "200 K": 0.54, "250 K": 0.582, "300 K": 0.609, "400 K": 0.64, "500 K": 0.655, "600 K": 0.664}, "notes_on_the_results": {"cautions": ["In this cell, halving or doubling the Gaussian changes the value at 100 K by 11%."]}}, "run_times": ["r²SCAN+rVV10 relaxation, perturbation theory and Allen–Feldman sums in our DFT code (115 atoms): 1,760 s on 16 vCPUs (AMD EPYC)."]}